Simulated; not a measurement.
{"formula": "MnZrO3", "space_group": "R-3", "property": "altermagnetism and spin splitting", "method": {"name": "r²SCAN+U (U = 1.7 eV on Mn)", "program": "dft", "known_error": "Its classing of a given order agreed with a second analysis for all 137 antiferromagnets in our tests, so it is as sure as the calculated order and structure."}, "notes": ["These values belong to the calculated collinear order, which may well not be the real one, and another order would have others.", "The remaining notes are on the crystal's structure and ground state.", "In our tests on oxides of divalent Mn or Ni, the gap in r²SCAN with a U was mostly too narrow, by up to 1.8 eV.", "r²SCAN+U can choose the wrong magnetic order, or give one to a crystal that really has none."], "caution": "The crystal's structure or ground state is in some doubt; see the notes after the results.", "values": {"is_altermagnet": false, "largest_spin_moment_within_a_sphere_μB": 4.23}, "structure": {"cell": {"a": 5.44, "c": 14.436}, "sites": [["Mn", "6c", 0, 0, 0.14], ["Zr", "6c", 0, 0, 0.3551], ["O", "18f", 0.0142, 0.3064, 0.2534]], "relaxed_in": "r²SCAN+U (U = 1.7 eV on Mn)", "starting_structure": "a calculated one from the Materials Project"}, "ground_state": {"method": "r²SCAN+U", "program": "dft", "energy_above_hull_meV_per_atom": 40, "magnetic_order": "antiferromagnetic"}, "notes_on_the_results": {"notes": ["In the calculated order, spins are opposed in all of the Mn–Mn pairs at 3.23 Å and in all at 4.04 Å. The real crystal's pattern can be another.", "It isn't an altermagnet, since an inversion takes one spin's atoms to the other's, which makes the two spins' bands the same at every k-point. None of the orders that were searched is one.", "The remaining notes are on the crystal's structure and ground state.", "Another structure of this formula, one from the Materials Project in space group R3c, lies 12 meV per atom below the crystal."]}}